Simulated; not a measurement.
{"formula": "TlCu7S4", "space_group": "P4/n", "property": "effective masses", "method": {"name": "r²SCAN without spin–orbit coupling or phonons, as the bare bands' conductivity masses, averaged over each edge's carriers at 300 K", "program": "The DFT code and BoltzTraP2 26.3.1"}, "notes": ["A carrier's mass is the harmonic mean over directions.", "The distance to the next band is the least at one k-point, among the states within 0.1 eV of the edge.", "The remaining notes are on the crystal's structure and ground state.", "r²SCAN puts Cu's and Ag's filled d levels too high, so such a compound's gap is typically 0.6 to 1.1 eV too narrow, and can close."], "caution": "Some of these results are doubtful; see the notes after them.", "values": {"electron_mass_mₑ": 0.38, "electron_masses_by_direction_mₑ": {"in the ab plane": 0.36, "along c": 0.41}, "electron_density_of_states_mass_mₑ": 0.35, "effective_density_of_conduction_states_at_300_K_per_cm3": 5.3e+18, "conduction_bottom_at": "Z", "distance_to_the_next_conduction_band_eV": 0.22, "hole_mass_mₑ": 1.2, "hole_masses_by_direction_mₑ": {"in the ab plane": 15, "along c": 0.41}, "hole_density_of_states_mass_mₑ": 4.6, "effective_density_of_valence_states_at_300_K_per_cm3": 2.5e+20, "valence_top_at": "Γ", "distance_to_the_next_valence_band_eV": 0.0}, "structure": {"origin_choice": 2, "cell": {"a": 10.184, "c": 7.612}, "sites": [["Tl", "2c", 0.25, 0.25, 0.1017], ["Tl", "2c", 0.25, 0.25, 0.6064], ["Cu", "4d", 0, 0, 0], ["Cu", "8g", 0.0165, 0.5603, 0.6573], ["Cu", "8g", 0.1036, 0.7163, 0.3999], ["Cu", "8g", 0.1119, 0.7258, 0.8968], ["S", "8g", 0.0153, 0.8104, 0.6434], ["S", "8g", 0.0125, 0.8142, 0.1436]], "relaxed_in": "r²SCAN", "starting_structure": "a calculated one from the Materials Project"}, "ground_state": {"method": "r²SCAN", "program": "dft", "energy_above_hull_meV_per_atom": 26, "magnetic_order": "none"}, "notes_on_the_results": {"notes": ["The gap of these bands, 0.85 eV, is well under HSE06's with spin–orbit coupling, 1.57, so their edges may be other states than the real ones, or have other shapes."], "on_the_method": {"known_error": "These bands' gap is far from HSE06's, which our tests don't cover, and a light band's mass can then be off by a factor of two or more."}}, "run_times": {"this_property": ["r²SCAN single point with band energies, 8 runs (48 atoms, 3×3×3 k-mesh): from 12 s (bands at 15 k-points) to 3.4 min (bands at 160 k-points) on 16 vCPUs, summing to 16 min.", "BoltzTraP2, band interpolation and Boltzmann transport (48 atoms, 11 bands, 587 irreducible k-points): 7 s on 4 vCPUs (AMD EPYC).", "Together these used 4.2 vCPU-hours."]}}